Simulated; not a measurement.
{"formula": "Sc2ZnGa5", "space_group": "Pbam", "property": "Bader charges", "method": {"name": "r²SCAN, with Bader's analysis of the density", "program": "our DFT code", "known_error": "In our tests on over 100 crystals, our DFT code's and VASP's mean charges of an element differed by 0.01 e in the median, and by about 0.3 e at most, in perchlorates, where our DFT code's match a calculation with all the electrons."}, "notes": ["A Bader charge is not an oxidation state: in a salt it's usually smaller, and in an alloy it also counts how the atoms share the space.", "Our own script averages the atoms' charges, and gives any maximum of the density on a bond between two like atoms of a non-metal or metalloid to those atoms.", "Electrons between the atoms, as in an electride, count as an atom's unless the density has a maximum there."], "structure": {"cell": {"a": 5.724, "b": 11.439, "c": 4.057}, "sites": [["Sc", "4g", 0.2414, 0.3721, 0], ["Zn", "2b", 0, 0, 0.5], ["Ga", "2d", 0, 0.5, 0.5], ["Ga", "4g", 0.24, 0.1212, 0], ["Ga", "4h", 0.0035, 0.7539, 0.5]], "relaxed_in": "r²SCAN", "starting_structure": "a calculated one from the Alexandria database"}, "values": {"mean_charges_e": {"Sc": 1.4, "Zn": -0.27, "Ga": -0.51}, "mean_basin_volumes_Å3": {"Sc": 11.1, "Zn": 16.4, "Ga": 18.8}}, "ground_state": {"method": "r²SCAN", "program": "our DFT code", "energy_above_hull_meV_per_atom": 0, "magnetic_order": "none"}, "run_times": {"this_property": ["Our DFT code, r²SCAN single point with Bader charges (16 atoms, 324 k-points): 20 s on 16 vCPUs (AMD EPYC)."]}}